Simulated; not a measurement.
{"formula": "Mg0.1Zn0.9SiAs2", "space_group": "I-42d", "property": "random alloy", "of": {"alloy": "Mg1-xZnxSiAs2", "x": 0.9}, "method": {"name": "r²SCAN on a special quasirandom cell of 120 atoms, at 0 K and without the entropy of mixing; the gap is HSE06's without spin–orbit coupling, self-consistent on one k-point, plus what a dense mesh adds in the end members, and with degenerate band edges averaged", "program": "The DFT code, and icet 4.0 for the arrangement", "known_error": "In our tests on 14 alloys of tetrahedral semiconductors, the gap (with spin–orbit coupling, where that was calculated) was on average 0.2 eV narrower than the measured one (mostly at low temperature); and six alloys' interaction parameters lay on average 0.03 eV from those fitted to phase diagrams, usually above."}, "notes": ["A point with no name holds a band edge of an end member, and in the alloy may lie on a valley's slope.", "The gap with spin–orbit coupling is HSE06's, less the 0.06 eV that the coupling takes from the end members' gaps in r²SCAN, in proportion.", "In our tests two codes' mixing energies differed by up to 1.3 meV per atom, which here would be 0.06 eV in the interaction parameter.", "The cell holds only 3 Mg atoms, so it is a rough stand-in for a random alloy, above all for the bowing.", "The distances are means over each shared site's 4 nearest atoms.", "The formation energy is relative to hcp Zn, hcp Mg, diamond Si and black As (not its usual form).", "Coordinates of k are in the reciprocal axes of the conventional cell."], "values": {"band_gap_eV": 1.78, "band_gap_with_spin_orbit_eV": 1.72, "gap_type": "direct", "valence_top_at": "Γ", "conduction_bottom_at": "Γ", "gaps_to_the_conduction_edge_at_other_points_eV": {"near k = (0.07, 0, 1)": 1.9, "zone-boundary point k = (0.5, 0.5, 0)": 2.04}, "bowing_at_this_x_eV": -0.09, "end_members_gaps_in_this_structure_eV": {"MgSiAs2": 1.81, "ZnSiAs2": 1.77}, "mixing_energy_meV_per_atom": 3.2, "interaction_parameter_eV_per_shared_site": 0.144, "formation_energy_eV_per_atom": -0.29, "density_g_per_cm3": 4.59, "volume_Å3_per_atom": 21.65, "volume_above_vegards_law_percent": 0.0, "mean_nearest_neighbour_distances_Å": {"Mg–As": 2.56, "Zn–As": 2.45}}, "structure": {"cell": {"a": 5.631, "c": 10.929}, "sites": [[{"Mg": 0.1, "Zn": 0.9}, "4a", 0, 0, 0], ["Si", "4b", 0, 0, 0.5], ["As", "8d", 0.2652, 0.25, 0.125]], "relaxed_in": "r²SCAN", "starting_structure": "one between the relaxed MgSiAs2 and ZnSiAs2, both begun in the structure of MgSiAs2, which is a calculated one from the Materials Project"}, "ground_state": {"method": "r²SCAN", "program": "dft", "energy_above_hull_meV_per_atom": 3}, "notes_on_the_results": {"notes": ["The structure is the supercell's average, in MgSiAs2's symmetry, and the atoms lie up to 0.12 Å from its sites. A learned potential took the relaxation's first steps, and DFT finished it."]}, "run_times": {"this_property": ["r²SCAN single point, 2 runs (8 atoms): 6 s (200 k-points) and 8 s (75 k-points, spin-polarised) on 4 vCPUs (AMD EPYC 9R45).", "r²SCAN relaxation (8 atoms, 75 k-points, 5 steps): 16 s on 4 vCPUs (Intel Xeon Platinum 8488C).", "r²SCAN single point with band energies, 2 runs (8 atoms, 75 k-points): 8 s (bands at 11 k-points) and 12 s (bands at 38 k-points) on 4 vCPUs (Intel Xeon 6975P-C).", "The learned potential PET-MAD, first guess at the structure, which DFT may not use (8 atoms): 13 s on 4 vCPUs (Intel Xeon).", "r²SCAN single point, 4 runs (8 atoms): from 6 s (245 k-points) to 11 s (120 k-points) on 4 vCPUs (AMD EPYC), summing to 34 s.", "r²SCAN relaxation (8 atoms, 75 k-points, 5 steps): 7 s on 4 vCPUs (AMD EPYC).", "r²SCAN relaxation (120 atoms, 2×2×2 k-mesh, 4 steps): 2.0 min on 16 vCPUs (AMD EPYC).", "r²SCAN single point with band energies, 4 runs (8 atoms): from 4 s (15 k-points, bands at 4 k-points) to 7 s (75 k-points, bands at 38 k-points) on 4 vCPUs (AMD EPYC), summing to 20 s.", "r²SCAN single point with band energies (120 atoms, 1 k-point, bands at 7 k-points): 61 s on 16 vCPUs (AMD EPYC).", "The learned potential PET-MAD, relaxations of the shaken end members, with the choice of their supercell (120 atoms): 59 s on 4 vCPUs (AMD EPYC).", "HSE06 single point with band energies, 4 runs (8 atoms, bands at 4 k-points): from 11 s (75 k-points) to 28 s (5×5×5 k-mesh) on 16 vCPUs, summing to 76 s.", "icet and the learned potential PET-MAD, search for a special quasirandom structure, and its relaxation to start DFT from (120 atoms): 59 s on 4 vCPUs (AMD EPYC).", "r²SCAN+SOC single point with band energies, 2 runs (8 atoms, 15 k-points, bands at 4 k-points): 11 s each on 4 vCPUs (AMD EPYC).", "HSE06 single point with unfolded bands (120 atoms, 1 k-point, bands at 3 k-points): 57 min on 32 vCPUs (Intel Xeon).", "Together these used 32 vCPU-hours.", "Its runs, timed or not, include those on its pure end members."]}}